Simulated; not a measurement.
{"formula": "Pb2CdO2BrCl", "space_group": "Cm", "property": "effective masses", "method": {"name": "r²SCAN+rVV10 without spin–orbit coupling or phonons, as the bare bands' conductivity masses, averaged over each edge's carriers at 300 K", "program": "The DFT code and BoltzTraP2 26.3.1", "known_error": "In our tests against HSE06 with spin–orbit coupling, r²SCAN's mean masses were 8% off for the electrons of 12 semiconductors and 13% off for the holes of nine, which were mostly too light."}, "notes": ["The layers lie in the ab plane.", "A carrier's mass is the harmonic mean over directions.", "The distance to the next band is the least at one k-point, among the states within 0.1 eV of the edge.", "Spin–orbit coupling on its heavy atoms can change the masses markedly.", "Coordinates of k are in the reciprocal axes of the conventional cell.", "The remaining notes are on the crystal's structure and ground state.", "The gap in r²SCAN+rVV10 is typically 20 to 30% too narrow, by our tests.", "With spin–orbit coupling a gap in r²SCAN+rVV10 is usually too narrow, so it needn't be nearer the real one than the gap without."], "values": {"electron_mass_mₑ": 0.5, "electron_masses_by_direction_mₑ": {"at 9° from a": 0.33, "along b": 0.42, "at 9° from the normal to the ab plane": 1.6}, "electron_mass_within_layers_mₑ": 0.37, "electron_density_of_states_mass_mₑ": 0.86, "effective_density_of_conduction_states_at_300_K_per_cm3": 2e+19, "conduction_bottom_at": "near k = (1.06, 0, −0.38)", "distance_to_the_next_conduction_band_eV": 0.56, "hole_mass_mₑ": 1.4, "hole_masses_by_direction_mₑ": {"along b": 1.2, "at 4° from a": 1.4, "at 4° from the normal to the ab plane": 1.6}, "hole_mass_within_layers_mₑ": 1.3, "hole_density_of_states_mass_mₑ": 1.3, "effective_density_of_valence_states_at_300_K_per_cm3": 3.8e+19, "valence_top_at": "zone-boundary point k = (1, 0, 0)", "distance_to_the_next_valence_band_eV": 0.69}, "structure": {"cell": {"a": 12.331, "b": 3.843, "c": 7.852, "beta": 123.59}, "sites": [["Pb", "2a", 0, 0, 0], ["Pb", "2a", 0.3681, 0, 0.53], ["Cd", "2a", 0.1816, 0, 0.7551], ["O", "2a", 0.3782, 0, 0.8304], ["O", "2a", 0.9896, 0, 0.6967], ["Br", "2a", 0.7569, 0, 0.0743], ["Cl", "2a", 0.617, 0, 0.4683]], "relaxed_in": "r²SCAN+rVV10", "starting_structure": "a calculated one from the Open Quantum Materials Database"}, "ground_state": {"method": "r²SCAN+rVV10", "program": "dft", "energy_above_hull_meV_per_atom": 2, "magnetic_order": "none"}, "run_times": {"this_property": ["r²SCAN+rVV10 single point with band energies, 2 runs (7 atoms, 60 k-points): 6 s (bands at 1 k-point) and 29 s (bands at 112 k-points) on 4 vCPUs.", "r²SCAN+rVV10 single point with band energies, 4 runs (7 atoms, 60 k-points): from 6 s (bands at 264 k-points) to 10 s (bands at 320 k-points) on 16 vCPUs (AMD EPYC), summing to 32 s.", "BoltzTraP2, band interpolation and Boltzmann transport (7 atoms, 2 bands, 611 irreducible k-points): 5 s on 4 vCPUs (Intel Xeon).", "Together these used 11 vCPU-minutes."]}}